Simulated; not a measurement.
{"formula": "NdYb3S6", "space_group": "P2_1/m", "property": "lattice thermal conductivity", "of": {"temperature_K": 600}, "method": {"name": "the phonons' Boltzmann equation with three-phonon, four-phonon and isotope scattering but none by electrons or spins, and wave-like tunnelling between branches, on forces from r²SCAN+rVV10", "program": "Our DFT code, phono3py 4.13 and FourPhonon 1.3, with our own scripts for the force constants", "known_error": "In our test on six metals, against the lattice's part in published calculations that have the electrons' scattering, three came within 15% and three were about 2 to 4 times too high, and four carbides and nitrides that we checked for their high values were 4 to 9 times too high."}, "notes": ["The crystal is taken as perfectly ordered, and any mixing of its elements on one kind of site, as in a solid solution, would usually lower the conductivity, and greatly if their masses differ widely.", "The conductivity is a mean over directions, for the perfect lattice as it is at 0 K, whether or not that survives to this temperature.", "The force constants were fitted to the forces in 70 randomly displaced supercells, without the long-range forces of Born charges, which need a gap.", "The forces are those of the antiferromagnetic state that was calculated, at 0 K. Heat that the spins carry is left out, and so is their scattering of phonons. That scattering would lower the lattice's part, above all where the spins are disordered.", "The strongest bonds set the cubic forces' share, which says little of a loosely held atom.", "The carriers' medians are weighted by the heat that each mode carries, and that of the free path needn't be the product of the other two. These medians follow whichever modes still carry the heat, so more scattering can raise them.", "The carriers' speed along a direction is only its part that way, and the figures that name no direction are of the mean.", "Branches are counted from the lowest at each wavevector.", "The phonons' mesh has 325 wavevectors, and a listed mode's share of the heat is that of all its equivalent wavevectors together. The modes nearest Γ also stand for the longer waves that the mesh misses, so their shares, and those of the lowest frequencies, depend on the mesh.", "Tunnelling between branches is in the conductivity, and is left out of the shares of the heat and of the medians.", "The 4f levels of Nd, which scatter phonons and hold heat in a real crystal, are left out.", "An element's sites are numbered in the order in which the structure lists them.", "The heat capacity and the diffusivity too are the vibrations' alone.", "The supercells' electrons are smeared by 0.2 eV, which weakens any anomaly that comes from the Fermi surface.", "Wavevectors q are in the reciprocal axes of the conventional cell.", "Our tests of these vibrations against measurement had no crystal with a partly filled 4f shell in the core.", "The values leave out spin–orbit coupling.", "The remaining notes are on the crystal's structure and ground state.", "Nd is calculated as trivalent, with its 4f electrons held in the core, so their moment and levels are left out. Its PAW file is pslibrary's, regenerated with an added f projector that was set by agreement with VASP.", "r²SCAN binds trivalent Yb too weakly, by about 0.6 eV for each Yb atom beyond its usual error, and divalent YbCl₂ by 0.4, in our tests against measurement. It also puts Yb's filled 4f levels too high, which narrows the gap of a compound of divalent Yb or closes it.", "r²SCAN+rVV10 can give a metal moments that are too large, or that the real one lacks, and can choose the wrong order."], "caution": "Some of these results are doubtful; see the notes after them.", "structure": {"cell": {"a": 11.199, "b": 3.951, "c": 10.828, "beta": 108.45}, "sites": [["Nd", "2e", 0.1985, 0.25, 0.0526], ["Yb", "2e", 0.0015, 0.25, 0.685], ["Yb", "2e", 0.3339, 0.25, 0.4457], ["Yb", "2e", 0.5854, 0.25, 0.1615], ["S", "2e", 0.1079, 0.25, 0.4752], ["S", "2e", 0.2528, 0.25, 0.8025], ["S", "2e", 0.5544, 0.25, 0.393], ["S", "2e", 0.595, 0.25, 0.9173], ["S", "2e", 0.7704, 0.25, 0.7326], ["S", "2e", 0.9607, 0.25, 0.1158]], "relaxed_in": "r²SCAN+rVV10", "starting_structure": "a calculated one from the Materials Project"}, "values": {"conductivity_W_per_m_K": 1.7, "conductivity_by_axis_W_per_m_K": {"a": 1.6, "b": 2.3, "c": 1.2}, "principal_conductivities_W_per_m_K": [1.1, 1.6, 2.3], "isotopically_pure_conductivity_W_per_m_K": 1.7, "conductivity_in_100_nm_grains_W_per_m_K": 1.3, "conductivity_by_axis_within_one_100_nm_grain_W_per_m_K": {"a": 1.2, "b": 1.9, "c": 0.92}, "frequency_below_which_heat_is_carried_in_100_nm_grains_cm-1": {"50%": 52, "90%": 102}, "percent_of_heat_by_the_lowest_three_branches_in_100_nm_grains": 51, "lattice_thermal_diffusivity_mm2_per_s": 0.94, "isochoric_heat_capacity_MJ_per_m3_K": 1.79, "heat_carriers": {"median_free_path_nm": 17, "median_speed_km_per_s": 2.0, "median_lifetime_ps": 8.3, "percent_of_heat_capacity_that_carries_half_the_heat": 0.98}, "heat_carriers_along_the_best_direction": {"median_speed_km_per_s": 1.4, "median_lifetime_ps": 5.7, "percent_of_heat_capacity_that_carries_half_the_heat": 1.7}, "heat_carriers_along_the_worst_direction": {"median_speed_km_per_s": 1.4, "median_lifetime_ps": 11, "percent_of_heat_capacity_that_carries_half_the_heat": 0.31}, "frequency_below_which_heat_is_carried_cm-1": {"50%": 42, "90%": 96}, "percent_of_heat_by_frequency_cm-1": {"0 to 20": 11, "20 to 40": 35, "40 to 60": 23, "60 to 80": 14, "80 to 100": 9, "100 to 120": 3, "120 to 140": 2, "over 140": 3}, "percent_of_heat_by_branch": {"1": 19, "2": 20, "3": 21, "4": 4, "5": 3, "6": 4, "7 to 60": 30}, "modes_that_carry_the_most_heat": [{"branch": 3, "at": "q = (0, 1/13, 0)", "equivalent_wavevectors": 2, "frequency_cm-1": 29, "speed_km_per_s": 4.3, "lifetime_ps": 28, "percent_of_heat": 3.7}, {"branch": 3, "at": "q = (1/5, 0, 0)", "equivalent_wavevectors": 2, "frequency_cm-1": 29, "speed_km_per_s": 4.5, "lifetime_ps": 25, "percent_of_heat": 3.5}, {"branch": 1, "at": "q = (1/5, 0, 0)", "equivalent_wavevectors": 2, "frequency_cm-1": 13, "speed_km_per_s": 2.1, "lifetime_ps": 80, "percent_of_heat": 2.4}, {"branch": 3, "at": "q = (1/5, 1/13, 0)", "equivalent_wavevectors": 4, "frequency_cm-1": 39, "speed_km_per_s": 4.0, "lifetime_ps": 12, "percent_of_heat": 2.3}, {"branch": 3, "at": "q = (1/5, 1/13, −1/5)", "equivalent_wavevectors": 4, "frequency_cm-1": 41, "speed_km_per_s": 3.9, "lifetime_ps": 11, "percent_of_heat": 1.9}, {"branch": 3, "at": "q = (0, 1/13, 1/5)", "equivalent_wavevectors": 4, "frequency_cm-1": 37, "speed_km_per_s": 3.7, "lifetime_ps": 11, "percent_of_heat": 1.8}, {"branch": 3, "at": "q = (0, 0, 1/5)", "equivalent_wavevectors": 2, "frequency_cm-1": 28, "speed_km_per_s": 4.1, "lifetime_ps": 15, "percent_of_heat": 1.8}, {"branch": 3, "at": "q = (1/5, 0, −1/5)", "equivalent_wavevectors": 2, "frequency_cm-1": 33, "speed_km_per_s": 4.3, "lifetime_ps": 13, "percent_of_heat": 1.7}], "heat_capacity_weighted_anharmonic_linewidth_percent_of_frequency": 3.1, "cubic_forces_at_classical_thermal_displacements_percent_of_harmonic": 28, "four_phonon_percent_of_heat_carrying_phonons_scattering": 10, "tunnelling_percent_of_conductivity": 11}, "ground_state": {"method": "r²SCAN+rVV10", "program": "our DFT code", "energy_above_hull_meV_per_atom": 53, "magnetic_order_without_the_4f_moments_of_Nd": "antiferromagnetic"}, "notes_on_the_results": {"notes": ["Its phonons live so long that scattering by electrons, which is left out, may well dominate. So the conductivity may be several times too high, and fall too fast with temperature.", "The direction of the lowest principal value lies 2° from the normal to a and b.", "In r²SCAN+rVV10 the crystal has no gap, or one of under 0.1 eV. Heat that electrons carry, which is most of a good metal's, is left out, and so is their scattering of phonons. In our test, InAs, InSb and black phosphorus, whose calculated gaps are under 0.1 eV, came within 13% of their measured conductivities. Cu, TiC and θ-TaN came within 15% of the lattice's part in published calculations that have that scattering, but W was 4 times as high. Al was about 2 to 3.5 times as high as published even without it. TiN, HfN, TaC and NbC, which were checked for their high values, were 4 to 9 times as high as published lattice parts.", "The conductivity would be 12% higher without four-phonon scattering, and 2% lower in the relaxation-time approximation.", "Our own correction for the longest sound waves, which phono3py's mesh samples poorly, gives 12% of the conductivity.", "The grains' walls are taken to scatter every phonon. The conductivity in grains includes 0.19 W/(m K) of tunnelling, which was calculated again with the walls' scattering added to the modes' widths. The values by axis within one grain include tunnelling.", "Tunnelling isn't calculated again for the mean values without four-phonon scattering and with one isotope of each element, but is held at 0.19 W/(m K).", "By the fitted force constants, the lowest optical mode at Γ is 44 cm⁻¹, moving the atoms mostly along b, with 79% of its kinetic energy on Yb (45% on Yb3 and 24% on Yb1) and 19% on S; and the lowest mode of the waves that double the cell, at q = (0, 0, 1/2), is 27 cm⁻¹, moving the atoms mostly along b, with 57% of its kinetic energy on Yb (46% on Yb3), 22% on S and 21% on Nd. Under 40 cm⁻¹ the fit can be off by tens of cm⁻¹, and can hide a weak instability. A mode can be low because its atoms are heavy, so these shares needn't show which atom is held most loosely.", "The fitted force constants give no imaginary phonon.", "Its harmonic spectrum, by frozen waves, isn't settled, since with the k-points and the smearing of the runs for the forces, and no atom moved, a moment ended 1.5 μB from its value in the relaxed crystal. So its stability isn't known, and the same may have spoilt the numbers here.", "The remaining notes are on the crystal's structure and ground state.", "The crystal's relaxation moved far from the starting structure.", "With an open 4f shell on Yb, the crystal may really have a gap: in our tests r²SCAN left none in NaYbS₂, to which HSE06 gave 2.2 eV."]}, "run_times": {"this_property": ["Drawing of randomly displaced supercells: 2 s on 4 vCPUs (AMD EPYC).", "Our DFT code, r²SCAN+rVV10 single point, 73 runs (spin-polarised): from 1.9 min (60 atoms, 12 k-points) to 29 min (100 atoms, 18 k-points) on 16 vCPUs, summing to 8.4 h.", "Our DFT code, r²SCAN+rVV10 single point (100 atoms, 24 k-points, spin-polarised): 13 min on 32 vCPUs (AMD EPYC).", "phono3py and FourPhonon, phonon Boltzmann transport with three-phonon scattering and randomly sampled four-phonon processes, after a fit of force constants to given forces (20 atoms, 325 three-phonon q-points): 10 min on 16 vCPUs (AMD EPYC).", "Together these used 144 vCPU-hours."]}}